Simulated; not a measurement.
{"formula": "Mg3AuGa3", "space_group": "C2/m", "property": "relaxed structure and formation energy", "method": {"name": "r²SCAN", "program": "our DFT code", "known_error": "On alloys and other crystals with few anions or none in our tests, it missed measured formation enthalpies by 0.05 eV per atom and volumes by 1.5% on average. Its competing phases and elements may have used any of our builds. Put on one zero, their energies agreed within 0.13 meV per atom in nine of ten, but about one magnetic run in fifty ended in another state."}, "notes": ["A learned potential took the relaxation's first steps, and DFT finished it. No distortion of lower symmetry was looked for, except any that an order of spins or orbitals brings, so the crystal may be unstable against one.", "The values with spin–orbit coupling rest on a further run, with no atom moved. All the others leave it out. In our tests on six compounds, our DFT code and VASP differed by 0.01 eV per atom on average in the coupling's effect on the formation energy.", "The hull is built from a list of measured and predicted phases of these elements, in the same method. Most of those were relaxed by a learned potential and then loosely by DFT, which in a few left the potential's cell as it was.", "In our tests the cohesive energies of 22 transition metals missed by 0.4 eV per atom on average, and a compound carries its elements' errors in proportion.", "The states at the Fermi level are averaged over about 0.1 eV.", "A label such as Mg1 counts that element's sites, in the structure's order.", "The formation energy is relative to hcp Mg, fcc Au and α-Ga.", "Our list of phases has no other structure of this formula, so none was compared."], "values": {"formation_energy_eV_per_atom": -0.277, "energy_above_hull_meV_per_atom": 19, "cohesive_energy_eV_per_atom": 2.72, "band_gap_eV": 0.0, "states_at_fermi_level_per_eV_per_atom": 0.27, "unenhanced_sommerfeld_coefficient_mJ_per_K2_per_mol_of_atoms": 0.63, "density_g_per_cm3": 6.01, "volume_Å3_per_atom": 18.9, "magnetic_order": "none", "formation_energy_with_spin_orbit_eV_per_atom": -0.287, "band_gap_with_spin_orbit_eV": 0.0, "states_at_fermi_level_with_spin_orbit_per_eV_per_atom": 0.26, "dimensions_of_bonding": 3, "is_polar": false, "nearest_neighbours_Å": {"Ga–Ga": 2.56, "Au–Ga": 2.63, "Mg–Ga": 2.71, "Mg–Au": 2.77}, "neighbours": {"Mg1": "3 Au (1 at 2.77 and 2 at 2.84 Å), 6 Ga (2 at 2.87, 2 at 3.09 and 2 at 3.11 Å) and 2 Mg at 3.38 Å", "Mg2": "7 Ga at 2.71 to 2.90 Å and 4 Mg (2 at 3.46 and 2 at 3.50 Å)", "Mg3": "5 Ga (1 at 2.73, 2 at 2.87 and 2 at 2.97 Å), 2 Au at 2.86 Å and 5 Mg (2 at 3.38, 1 at 3.49 and 2 at 3.50 Å)", "Au": "4 Ga (2 at 2.63, 1 at 2.64 and 1 at 2.70 Å) and 5 Mg (1 at 2.77, 2 at 2.84 and 2 at 2.86 Å)", "Ga1": "3 Au (2 at 2.63 and 1 at 2.70 Å), 3 Ga (1 at 2.64 and 2 at 3.09 Å) and 4 Mg (2 at 3.09 and 2 at 3.11 Å)", "Ga2": "2 Ga at 2.56 and 2.59 Å and 7 Mg at 2.71 to 2.97 Å", "Ga3": "1 Ga at 2.56 Å, 1 Au at 2.64 Å and 7 Mg (1 at 2.73 and 6 at 2.87 Å)"}, "shortest_distances_of_other_pairs_Å": {"Au–Au": 3.69}, "lowest_mixture_of_other_formulas": [{"formula": "MgGa2", "space_group": "P6_3/mmc", "share_of_atoms": 0.612, "formation_energy_eV_per_atom": -0.149, "structure_is_from": "the Materials Project"}, {"formula": "Mg5Au3", "space_group": "I4/mcm", "share_of_atoms": 0.327, "formation_energy_eV_per_atom": -0.542, "structure_is_from": "Alexandria"}, {"formula": "MgAuGa", "space_group": "P-62m", "share_of_atoms": 0.061, "formation_energy_eV_per_atom": -0.447, "structure_is_from": "the Materials Project"}], "energy_above_that_mixture_meV_per_atom": 19}, "structure": {"cell": {"a": 9.852, "b": 3.69, "c": 15.073, "beta": 105}, "sites": [["Mg", "4i", -0.0016, 0, 0.3594], ["Mg", "4i", 0.1195, 0, 0.9266], ["Mg", "4i", 0.2374, 0, 0.2244], ["Au", "4i", 0.2803, 0, 0.634], ["Ga", "4i", 0.3611, 0, 0.4761], ["Ga", "4i", 0.3951, 0, 0.9275], ["Ga", "4i", 0.4892, 0, 0.7845]], "relaxed_in": "r²SCAN", "before_relaxation": {"source": "a calculated one from the Alexandria database", "space_group": "C2/m", "cell": {"a": 9.864, "b": 4.077, "c": 14.376, "beta": 106.32}, "sites": [["Mg", "4i", 0.0086, 0, 0.3639], ["Mg", "4i", 0.1106, 0, 0.9272], ["Mg", "4i", 0.2273, 0, 0.2256], ["Au", "4i", 0.275, 0, 0.6296], ["Ga", "4i", 0.3625, 0, 0.4665], ["Ga", "4i", 0.3881, 0, 0.9249], ["Ga", "4i", 0.4973, 0, 0.7823]]}}, "notes_on_the_results": {"notes": ["No moments survive from a start with parallel spins."]}, "run_times": {"relaxation_and_ground_state": ["The learned potential PET-MAD, first guess at the structure, which DFT may not use (14 atoms): 14 s on 4 vCPUs (AMD EPYC).", "Our DFT code, r²SCAN single point, 4 runs (14 atoms): from 10 s (120 k-points, light settings) to 57 s (405 k-points) on 4 vCPUs, summing to 2.3 min.", "Our DFT code, r²SCAN relaxation (14 atoms, 144 k-points, 10 steps): 16 s on 16 vCPUs (AMD EPYC).", "Our DFT code, r²SCAN relaxation (14 atoms, 405 k-points, 6 steps): 3.3 min on 4 vCPUs (AMD EPYC 7R43).", "Our DFT code, r²SCAN single point with band energies (14 atoms, 192 k-points, bands at 253 k-points): 2.1 min on 4 vCPUs (Intel Xeon Platinum 8375C).", "Our DFT code, r²SCAN single point with density of states (14 atoms, 90 k-points, 720-point k-mesh for the density of states): 2.0 min on 4 vCPUs (AMD EPYC 7R43).", "Our DFT code, r²SCAN+SOC single point with density of states (14 atoms, 90 k-points, 720-point k-mesh for the density of states): 42 s on 16 vCPUs (AMD EPYC).", "Together these used 55 vCPU-minutes."]}}